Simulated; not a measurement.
{"formula": "Mg6IrZn", "space_group": "I4/mmm", "property": "orbital make-up of the electronic states", "method": {"name": "r²SCAN, with Löwdin's projections of the states", "program": "our DFT code", "known_error": "In our tests on 61 crystals, our DFT code and VASP agreed within 0.05 eV on a centre and 1 point on a share nine times in ten, but another choice of orbitals often changes a share by 10 to 60% of itself, and typically moves a centre by 0.1 eV, or by 0.3 for an early metal's d and 0.7 for a metal's p."}, "notes": ["Our DFT code projects the states on free atoms' orbitals, made orthogonal by Löwdin's method, and our own script averages over energy, so counts and shares are approximate.", "A shell's centre is the mean energy of the middle 80% of its filled states, over all its element's atoms, and its marks are the means around their 10% and 90% points. Its count includes its share of the bonds, so a formally empty shell has one too.", "In our tests against measurement (in arXiv:1505.05245 and arXiv:2007.11150), r²SCAN put the d states of Zn and Cd 1.6 to 3.2 eV too high.", "Energies are from the Fermi level, and states are counted down to −12 eV, or −17 for Zn 3d. A shell may have gaps between its marks, so its centre is a mean and needn't be a level. Weight in a distant band can pull a mark far out, and the centre too.", "Densities of states are of both spins, and are converged to about 5%, except beside narrow peaks and in dips. Those at the Fermi level are averaged over about 0.1 eV, so beside a steep edge they take in its tail.", "These states are calculated without spin–orbit coupling, which would split Ir 5d."], "caution": "Some of these results are doubtful; see the notes after them.", "values": {"filled_shells": {"Ir 5d": {"electrons_per_atom": 8.8, "centre_eV": -2.4, "lower_mark_eV": -3.6, "upper_mark_eV": -1.2}, "Zn 3d": {"electrons_per_atom": 10.0, "centre_eV": -7.83, "lower_mark_eV": -7.9, "upper_mark_eV": -7.8}}, "states_at_the_fermi_level_per_eV_per_atom": 0.28, "mean_states_per_eV_per_atom_in_ranges_from_the_fermi_level": {"−1.5 to 0 eV": 0.39, "−0.3 to 0 eV": 0.33, "0 to 0.3 eV": 0.28, "0 to 1.5 eV": 0.34}, "shares_at_the_fermi_level_percent": {"Ir 5d": 15, "the rest": 85}, "states_at_the_fermi_level_per_eV_per_atom_of_its_element": {"Ir 5d": 0.33, "Zn 3d": 0.004}}, "structure": {"cell": {"a": 4.526, "c": 14.634}, "sites": [["Mg", "4e", 0, 0, 0.2438], ["Mg", "8g", 0, 0.5, 0.1039], ["Ir", "2a", 0, 0, 0], ["Zn", "2b", 0, 0, 0.5]], "relaxed_in": "r²SCAN", "starting_structure": "a calculated one from the Alexandria database"}, "ground_state": {"method": "r²SCAN", "program": "our DFT code", "energy_above_hull_meV_per_atom": 78, "magnetic_order": "none"}, "notes_on_the_results": {"notes": ["Within 1.5 eV of the Fermi level the density of states, per eV and atom and averaged over about 0.1 eV, is highest (0.56) at the lower end of that range. Within 1.5 eV of the Fermi level it is lowest (0.28) at +0.15 eV.", "The rest of the states lies in shells that aren't named, such as most elements' outer s, or in no orbital, as between the atoms. At the Fermi level it is so large that the named shells are a poor description. Most metals' empty p shells aren't projected on, so their neighbours' counts and shares take in part of that weight."]}, "run_times": {"this_property": ["Our DFT code, r²SCAN single point with density of states (8 atoms, 8×8×8 k-mesh, 15×15×15 k-mesh for the density of states): 11 s on 16 vCPUs (AMD EPYC)."]}}